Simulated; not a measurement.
{"formula": "Y5Ru2O12", "space_group": "C2/m", "property": "magnetic ground state among collinear orders", "method": {"name": "r²SCAN", "program": "dft", "known_error": "On insulators without a U in our tests, it told rightly whether a magnet has a net moment or is an antiferromagnet in 124 of 135, missed measured ordered moments by 0.4 μB on average, and gave an order to 9 of 22 that really have none. Its competing phases and elements may have used any of our builds. Put on one zero, their energies agreed within 0.13 meV per atom in nine of ten, but about one magnetic run in fifty ended in another state."}, "notes": ["The moments are spins alone, and a site's is that within a sphere whose radius is about 0.4 of its atom's shortest bond. That holds only a third to three quarters of a 4d or 5d ion's spin.", "A label such as O1 counts that element's sites, in the structure's order."], "caution": "Some of these results are doubtful; see the notes after them.", "values": {"magnetic_order": "antiferromagnetic", "kind_of_order_is_decided_in_this_method": true, "net_moment_μB_per_formula_unit": 0.0, "site_moments_μB": {"Ru": [1.34, -1.34], "O1": [0.17, -0.17], "O4": [0.15, -0.15]}, "list_of_orders": [{"order": "the ground state's order (spins opposed in none of the Ru–Ru pairs at 2.75 Å, all at 3.05 Å, half at 6.15 Å and none at 7.31 Å)", "energy_meV_per_magnetic_atom": -12.4}, {"order": "spins opposed in none of the Ru–Ru pairs at 2.75 Å, all at 3.05 Å, half at 6.15 Å and all at 7.31 Å", "energy_meV_per_magnetic_atom": -12.4}, {"order": "spins opposed in none of the Ru–Ru pairs at 2.75 Å, none at 3.05 Å, all at 6.15 Å and all at 7.31 Å", "energy_meV_per_magnetic_atom": -2.9}, {"order": "parallel spins", "energy_meV_per_magnetic_atom": 0}, {"order": "spins opposed in all of the Ru–Ru pairs at 2.75 Å, all at 3.05 Å, all at 6.15 Å and none at 7.31 Å", "energy_meV_per_magnetic_atom": 168}]}, "structure": {"cell": {"a": 12.305, "b": 5.788, "c": 7.322, "beta": 107.5}, "sites": [["Y", "2a", 0, 0, 0], ["Y", "4i", 0.303, 0, 0.1401], ["Y", "4i", 0.3103, 0, 0.6714], ["Ru", "4h", 0, 0.2357, 0.5], ["O", "4i", -0.0001, 0, 0.3069], ["O", "4i", 0.4994, 0, 0.3182], ["O", "8j", 0.1534, 0.2509, 0.0746], ["O", "8j", 0.1637, 0.2581, 0.5825]], "relaxed_in": "r²SCAN", "starting_structure": "a calculated one from the Open Quantum Materials Database"}, "ground_state": {"method": "r²SCAN", "program": "dft", "energy_above_hull_meV_per_atom": 0}, "notes_on_the_results": {"notes": ["By their coarse meshes of k-points, the list's energies can be several meV off.", "Spins are parallel out to 2.73 Å, and opposed in all of the Ru–Ru pairs at 3.06 Å. The spins form (110) layers 2.5 to 2.7 Å apart, two up and two down.", "This is the lowest state found from 20 collinear starts. The list's distances and energies, per Ru, are from rougher runs with fewer k-points, on one structure close to the final one. With the two compared states relaxed and with the full k-points, this state lies 12.3 meV per Ru below parallel spins. The list leaves out further states, from +169 up. In the list, the state at +168 is a metal.", "Without a U, the gap in r²SCAN of a compound with moments on an open d shell can be several times too narrow.", "The ground state leaves out spin–orbit coupling, which is strong on Ru, and can change or remove the moments, and with them the order and any gap."]}}